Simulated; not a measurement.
{"step": "CH3NCHC(CH2)O* → CH3NCH* + CH2CO*", "face": "NiSi(010)", "about": "Part of a network of reactions for the thermal atomic layer deposition of NiSi on itself. The slab was cut from the crystal at rev-vdW-DF2's lattice (a = 5.156, b = 3.364, c = 5.600 Å), and is 6.7 Å thick, with its lowest 40% of atoms held and Ni and Si outermost. In rev-vdW-DF2 its surface energy is 16% above that of the lowest face that was tried, (111), at chemical potentials midway between those of the film's equilibria with its two neighbouring solids. In rev-vdW-DF2's tests of this slab with Cl, CO and an adatom, a finer k-mesh than the energies' moved an energy of adsorption by up to 0.01 eV (0.9%), a wider cell (where the site was the same) by 0.05 eV (3.9%), and more held layers by 0.03 eV (2.3%), where the percentages are of those energies' mean size. Large adsorbates in the wide cell also shift the top atoms sideways, by up to 0.5 Å, which those tests don't cover. ", "method": "Plane-wave PAW DFT in our DFT code. rev-vdW-DF2 made the structures and vibrations, from starts that learned potentials proposed, and r²SCAN+rVV10, optB88-vdW and RPBE are single points on those structures. optB88-vdW is close kin to rev-vdW-DF2, so their agreement shows little, and RPBE has no dispersion, so it binds large fragments too weakly. A star marks what is adsorbed. Each fragment is alone in its cell on a clean face, where a film that grows is crowded and rough. Energies are electronic, with no zero-point energy unless they say so. The slab is Ni40Si40, with its lowest 32 atoms held, in a cell of 1.16 nm² by 22.5 Å, with a dipole correction. Its k-mesh is 2×2 shifted for structures and 3×3 shifted for energies, which are extrapolated from a Gaussian smearing of 0.2 eV. Each energy had a search for lower electronic states. rev-vdW-DF2's also tested for a magnet, and the other methods have spin only where it found one. Wavenumbers are with the slab held still, so by the reduced mass the stretch of a bond to one of its atoms is too low, by up to about half where that atom is much the lighter. Reactants and products are each at their lowest found, and apart, from runs that aren't among those timed here. Atoms count as bonded within 1.22 times the sum of their covalent radii plus 0.1 Å, and hollows of different stacking aren't told apart.", "search": "The learned potential PET-MAD began 18 scans and 40 guesses with the bonds half made, and refined the lowest, which it also tried at 24 other places. Another learned potential climbed from 32 copies of the lowest tops. DFT tried 2 of the lowest paths, and a lower one may exist. Moves between sites and conformers are taken to be faster than the step. One calculator jumped between all these structures, which is the likely cause of any warning on its trajectory's energy.", "known_errors": ["Against 15 barriers of small molecules on Ru, Rh, Ir and NiAl, derived from measurements (three are those of functionals that match molecular beams, one of them RPBE), the mean absolute error was 0.41 eV (46% of the mean size) in rev-vdW-DF2, 0.50 (55%) in r²SCAN+rVV10, 0.35 (39%) in optB88-vdW and 0.16 (18%) in RPBE. On average rev-vdW-DF2 put the 7 from the gas 0.56 eV (77%) too low, the 5 splittings on the surface 0.29 eV (31%) too low and the 3 recombinations 0.28 eV (22%) too high. In rev-vdW-DF2, 29 differences between them of over 0.2 eV (0.87 on average) were 58% off, and 86% had the right sign. So rev-vdW-DF2 missed our pass mark (0.2 eV and 25%, with differences under 50% off and 85% right in sign). RPBE met it. Trends between faces are barely tested. No measured case had a halogen, a precursor or a large ligand, or was on Mo or a silicide.", "A random 162 steps were searched again on PET-MAD alone, about three times as hard and from another seed. In rev-vdW-DF2 its top was over 0.1 eV lower (about 14% of a typical barrier) in 24, and that much higher in 11. Only 10 of the lower ones were converged saddles that lead to the products, and those were at most 0.5 eV lower.", "As a test of the program alone, VASP made r²SCAN+rVV10 single points on the same structures for 1099 steps of smaller fragments without spin. Its barriers differed from our DFT code's by a mean 0.004 eV (0.6% of their mean size), and by at most 0.03."], "outcome": "The top is a saddle that was converged on DFT's forces, with a negative curvature along its mode. DFT relaxations from its two sides gave the structures before and after it. Those could stop at 0.05 eV/Å, so either may be a shelf and no true minimum.", "top_above_the_reactants_eV": {"rev-vdW-DF2": 1.28, "r²SCAN+rVV10": 1.4, "optB88-vdW": 1.24, "RPBE": 1.15, "range": "0.25 eV, 20% of their mean size (0.16 eV without RPBE)"}, "reaction_energy_eV": {"rev-vdW-DF2": -0.03, "r²SCAN+rVV10": -0.1, "optB88-vdW": -0.06, "RPBE": -0.13, "range": "0.10 eV, of values near zero (0.07 eV without RPBE)", "signs": "too near zero to tell"}, "rates": {"about": "By transition-state theory, at kT/h over the highest in free energy of the top and the two sides, with no tunnelling, diffusion or count of equivalent paths. Where two fragments meet, a constant is per site, and is to be multiplied by both coverages. The adsorbate's atoms vibrate harmonically on a rigid slab, with imaginary modes and those under 50 cm⁻¹ raised to that, which understates the entropy of what is loosely bound.", "°C": [200, 300, 400], "forward": {"rev-vdW-DF2_zero_point_change_to_the_top_eV": -0.07, "rev-vdW-DF2_prefactor_over_the_top_at_300_°C_per_s": "1.0e+13", "log10_rate_constant_per_s": {"rev-vdW-DF2": [0.1, 2.4, 4.0], "r²SCAN+rVV10": [-1.2, 1.3, 3.1], "optB88-vdW": [0.5, 2.7, 4.3], "RPBE": [1.4, 3.5, 5.0], "range": [2.6, 2.2, 1.9], "range_without_RPBE": [1.7, 1.4, 1.2]}}, "backward": {"rev-vdW-DF2_zero_point_change_to_the_top_eV": -0.03, "rev-vdW-DF2_prefactor_over_the_top_at_300_°C_per_s": "5.5e+12", "log10_rate_constant_per_s": {"rev-vdW-DF2": [-0.9, 1.5, 3.2], "r²SCAN+rVV10": [-3.0, -0.2, 1.8], "optB88-vdW": [-0.8, 1.6, 3.2], "RPBE": [-0.6, 1.7, 3.4], "range": [2.4, 1.9, 1.6], "range_without_RPBE": [2.2, 1.8, 1.4]}}}, "in_rev-vdW-DF2": {"apart": {"CH3NCHC(CH2)O*": "C to 1 Ni; C to 1 Ni and 1 Si; O to 1 Si; C to 1 Si; N to 1 Si", "CH2CO*": "C to 1 Ni; C to 1 Ni and 1 Si; O to 1 Si", "CH3NCH*": "C to 1 Si; N to 1 Si"}, "along_the_path": {"before": {"eV_against_the_top_on_the_structures_mesh": -1.04, "parting_C4–C6_Å": 1.5, "bonded": "C to 1 Ni; O to 1 Si; C to 1 Si; N to 1 Ni and 1 Si"}, "top": {"eV_against_the_top_on_the_structures_mesh": 0.0, "parting_C4–C6_Å": 2.06, "bonded": "C to 1 Ni; C to 1 Ni and 1 Si; O to 1 Si; C to 1 Si; N to 1 Si"}, "after": {"eV_against_the_top_on_the_structures_mesh": -0.87, "parting_C4–C6_Å": 2.87, "bonded": "C to 1 Ni; C to 1 Ni and 1 Si; O to 1 Si; C to 1 Si; N to 1 Si"}}, "at_the_top": {"bonds_to_the_slab_Å": {"C1–Ni(s)": [2.14], "C4–Si(s)": [2.19], "C4–Ni(s)": [2.26], "O5–Si(s)": [1.71], "C6–Si(s)": [1.84], "N8–Si(s)": [1.83]}, "own_bonds_Å": {"C1–C4": 1.39, "C4–O5": 1.34, "C6–N8": 1.37, "N8–C9": 1.47}, "bader_charge_e": -2.19, "bader_charges_e": {"C1": -0.11, "C4": 0.31, "O5": -1.35, "C6": -0.2, "N8": -1.38, "C9": 0.32}, "work_function_eV": {"clean": 5.01, "with_it": 4.27}, "d_band_centre_of_the_bonded_atoms_when_clean_eV": -1.77, "largest_move_of_a_slab_atom_Å": 0.34, "wavenumbers_cm-1": "273i 78 138 156 190 201 244 281 319 347 389 427 504 592 667 682 831 852 944 964 1063 1087 1125 1226 1269 1318 1398 1431 1441 1444 2918 2985 3004 3018 3021 3112", "structure_Å": "C1 0.00 0.00 2.21; H2 0.01 0.99 2.66; H3 -0.73 -0.72 2.59; C4 1.14 -0.45 1.55; O5 2.24 0.32 1.46; C6 1.33 -2.51 1.57; H7 0.65 -2.59 2.43; N8 2.48 -3.25 1.64; C9 2.99 -3.63 2.96; H10 3.88 -4.27 2.83; H11 3.28 -2.74 3.53; H12 2.23 -4.19 3.53; Ni(s) -0.59 -0.05 0.15; Si(s) 0.72 -1.88 -0.05; Si(s) 3.02 0.77 0.01; Si(s) 3.04 -4.05 0.09"}}, "run_times": ["a search for a fragment's poses with the learned potential PET-MAD (92 atoms): 837 s on 16 vCPUs (AMD EPYC).", "a search for a step's saddles with the learned potential PET-MAD (92 atoms): 1,193 s on 16 vCPUs (Intel Xeon).", "rev-vdW-DF2 search for a saddle and its ends in our DFT code, with the learned potential PET-MAD choosing the steps (92 atoms): 584 s on 16 vCPUs (AMD EPYC).", "rev-vdW-DF2 relaxation of a slab in our DFT code (80 atoms): 40 s on 16 vCPUs (Intel Xeon).", "rev-vdW-DF2 single point on a slab in our DFT code, with a search for lower electronic states, 3 runs (80 to 92 atoms): 25 to 288 s each on 16 vCPUs (AMD EPYC, Intel Xeon).", "r²SCAN+rVV10 single point on a slab in our DFT code, with a search for lower electronic states, 2 runs (80 to 92 atoms): 204 to 243 s each on 16 vCPUs (Intel Xeon).", "optB88-vdW single point on a slab in our DFT code, with a search for lower electronic states, 2 runs (80 to 92 atoms): 48 to 62 s each on 16 vCPUs (Intel Xeon).", "RPBE single point on a slab in our DFT code, with a search for lower electronic states, 2 runs (80 to 92 atoms): 28 to 47 s each on 16 vCPUs (AMD EPYC).", "searches for saddles and their ends with a learned potential, and not DFT (92 atoms): 20 s on one shared H100.", "rev-vdW-DF2 force constants of an adsorbate by finite differences in our DFT code, 2 runs (92 atoms): 656 to 715 s each on 16 vCPUs (Intel Xeon)."]}